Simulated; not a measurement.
{"material": "amorphous SiO₂/largely crystalline HfO₂ with an oxide layer of 75% Ta and 25% V", "family": "dipole layers between amorphous silica and largely crystalline hafnia", "design": {"dopant": "Ta", "codopant": "V", "share": 25}, "added_cations_1e14_per_cm2": {"Ta": 5.44, "V": 1.81}, "method": "Learned potentials made this structure. NEP89 quenched the two films, and PET-MAD relaxed them, and then, with every mass set to 25 u, melted the middle of the stack at 5000 K, held it at 3200 K for 4.5 ps, cooled it to 1400 K in 9 ps and then to 100 K, and relaxed it. r²SCAN at 500 eV (PAW, Γ point, dipole correction) then relaxed it for up to 12 steps, towards 0.12 eV/Å. Atoms tagged 0 stayed where the potentials put them, and those tagged 2 moved as one body. The undoped stacks' and crystalline oxides' values were calculated beforehand in the DFT code, with the same PAW files. A threshold shift is the vacuum step of a blank, which is the same stack with a layer of HfO₂, less this stack's.", "check_against_measurements": "This method missed its check: for six elements, differences between mean shifts were 0.32 V off, where 0.25 was allowed and predicting no change gives 0.44. That supports a large change's direction, and not its size. The other quantities are unchecked. No measured shift was compared for V.", "limits": "There is no silicon channel, gate metal or fixed charge, and the layer was put at the interface by hand. The potentials have no explicit long-range electrostatics. PET-MAD's energies favour large dipoles more than r²SCAN's do, so it probably exaggerates differences between layers. The slab's free faces can set its gap. The melt's height is fixed by an assumed volume for each oxide, which the added thickness mostly repeats.", "note": "This is one small glass. Its step scatters from glass to glass by 0.6 to 1.2 V, depending on the layer, so only the mean of many is a prediction. A state's shares are as the DFT code divides it among the atoms, and another division would give other shares.", "zero_of_the_shifts": "The blank only adds HfO₂ to HfO₂, which should shift nothing, yet its vacuum step lies 0.26 ± 0.05 V from that of the stack with no layer, for an unknown cause. So the zero of these shifts is unsure by about that much, and those from the blank were mostly more negative than the measured ones. This layer's mean shift is negative from the blank and positive from the stack with no layer, so the calculation doesn't show which way it moves a threshold.", "threshold_shift_of_all_cells_V": {"mean": -0.199, "standard_error": 0.051, "cells": 126, "mean_from_the_stack_with_no_layer": 0.058}, "r2SCAN": {"vacuum_step_hafnia_less_silica_eV": -2.525, "slab_gap_eV": 2.737, "highest_filled_state_shares": {"Si": 0.01, "O": 0.93, "Hf": 0.0, "Ta": 0.06, "V": 0.0}, "lowest_empty_state_shares": {"Si": 0.0, "O": 0.29, "Hf": 0.04, "Ta": 0.03, "V": 0.63}, "threshold_shift_V": 1.046, "largest_force_left_eV_per_angstrom": 0.898, "dopants": {"Ta": {"effective_coordination_number": 4.46, "oxygen_bond_angstrom": 1.899, "share_of_its_oxygens_on_Si": 0.18, "share_of_its_oxygens_on_Hf": 0.36}, "V": {"effective_coordination_number": 3.88, "oxygen_bond_angstrom": 1.708, "share_of_its_oxygens_on_Si": 0.0, "share_of_its_oxygens_on_Hf": 0.62}}, "Si_O_Si_bridges": 46, "oxygens_on_one_Si": 4, "O_O_bonds": 0}, "structure_from_the_learned_potentials": {"cell_angstrom": [10.5, 10.5, 30.0], "elements": "Si O Si O O O O O O Si O O Si O O O Si O O O Si O O O Si O O O O O Si O Si Si Si Si Si Si O O O O O Si Si O O O Si O O Si O Si Si O O Si O Si O O O O Si O O O O O Si O O Hf O O O O O O O O Hf Hf O Hf O O Hf O O O O O O O O O Hf Hf Hf Hf Hf Hf Hf O Hf O O O O O Hf Hf Hf Hf O O O Hf O O O Hf O O O Hf O O O O O Hf Hf O O O O Hf O Hf O O Ta O O Ta O O O O Ta Ta Ta V O Ta V O O O O O O O O O O O O O", "tags": "0010100110000100011111110000010100001110001101101101011001100100011011102112212211121121212121122212121112211112112122112222112222121221121212211111111111111111111111111111", "positions_angstrom": [[4.132, 8.754, 5.98], [2.688, 8.373, 5.278], [10.034, 9.438, 11.759], [7.721, 10.191, 6.341], [8.794, 8.494, 12.316], [3.812, 10.216, 6.588], [1.936, 1.716, 6.099], [4.093, 2.752, 10.251], [0.742, 10.034, 12.704], [5.612, 3.394, 6.692], [0.353, 2.418, 8.188], [10.269, 0.332, 6.694], [8.254, 7.881, 8.516], [9.339, 2.819, 10.375], [8.756, 3.938, 7.951], [3.432, 5.638, 8.398], [9.342, 2.672, 8.782], [2.14, 1.013, 10.839], [4.115, 9.501, 12.334], [6.501, 3.019, 10.906], [4.302, 8.996, 10.749], [5.562, 5.262, 10.106], [8.081, 2.147, 12.64], [1.4, 6.167, 9.926], [0.407, 1.832, 6.65], [3.043, 1.366, 8.368], [9.001, 9.326, 8.498], [4.945, 4.82, 6.269], [0.233, 7.231, 5.6], [0.312, 8.392, 10.782], [9.237, 6.753, 6.038], [3.202, 8.059, 9.96], [8.638, 3.799, 6.324], [2.546, 6.866, 9.023], [3.883, 5.871, 6.843], [1.753, 7.31, 6.126], [0.702, 6.842, 11.226], [6.512, 2.616, 12.48], [4.427, 10.463, 10.026], [9.83, 2.774, 5.823], [2.514, 5.866, 5.948], [5.71, 3.415, 8.296], [2.81, 1.091, 13.315], [1.508, 0.952, 12.351], [7.04, 8.724, 6.122], [4.367, 6.163, 12.133], [9.816, 8.184, 14.966], [8.46, 1.379, 8.304], [5.424, 3.65, 9.876], [9.338, 0.288, 11.167], [4.424, 7.41, 6.868], [8.432, 7.085, 11.537], [5.634, 8.903, 5.318], [5.658, 6.429, 11.246], [9.363, 1.852, 11.684], [9.16, 6.843, 7.661], [8.917, 5.226, 5.61], [3.446, 1.29, 9.909], [8.064, 7.354, 9.984], [3.354, 1.25, 6.8], [6.888, 8.104, 7.644], [9.754, 6.148, 11.58], [7.098, 3.296, 6.027], [4.581, 2.198, 6.288], [8.854, 0.055, 7.454], [1.212, 1.678, 17.45], [5.487, 1.34, 12.717], [1.863, 7.658, 7.745], [7.081, 6.373, 12.08], [5.581, 7.994, 10.722], [4.272, 0.381, 13.224], [8.114, 7.74, 5.376], [9.234, 1.482, 24.667], [6.617, 1.48, 19.396], [8.214, 2.931, 18.944], [6.425, 1.479, 24.718], [9.234, 4.984, 24.665], [2.866, 8.313, 20.942], [1.495, 3.23, 22.906], [3.99, 8.48, 24.668], [4.659, 3.978, 16.392], [8.146, 8.136, 17.49], [1.518, 8.558, 19.462], [0.029, 10.229, 24.294], [8.033, 1.476, 21.064], [6.996, 4.934, 19.218], [3.985, 1.487, 24.663], [5.642, 5.002, 20.935], [7.862, 1.481, 23.195], [9.202, 1.137, 16.617], [4.026, 6.73, 22.709], [2.835, 1.689, 21.104], [9.24, 8.482, 24.668], [6.613, 1.368, 17.097], [7.349, 9.533, 15.061], [3.982, 4.984, 24.669], [6.424, 4.98, 24.719], [4.02, 3.237, 22.709], [9.379, 3.074, 20.618], [5.279, 6.731, 24.294], [6.607, 8.704, 18.995], [2.613, 4.982, 23.193], [1.651, 1.796, 19.468], [9.455, 6.818, 20.577], [4.444, 6.578, 20.584], [6.745, 3.231, 22.905], [0.032, 6.731, 24.29], [5.716, 3.299, 19.14], [0.015, 10.023, 18.638], [0.045, 1.344, 20.643], [3.057, 5.014, 21.102], [9.271, 3.23, 22.711], [0.21, 5.173, 18.026], [4.307, 3.382, 20.671], [7.862, 4.981, 23.194], [4.14, 10.268, 20.596], [9.274, 10.229, 22.71], [1.175, 4.981, 24.716], [3.939, 5.675, 18.68], [9.294, 10.208, 20.519], [1.174, 1.48, 24.722], [6.431, 8.482, 24.72], [6.748, 10.23, 22.902], [5.274, 3.231, 24.292], [8.358, 4.919, 21.048], [8.064, 8.336, 20.77], [6.75, 6.732, 22.908], [5.282, 10.229, 24.293], [1.498, 10.231, 22.906], [4.024, 10.228, 22.711], [0.032, 8.638, 20.841], [9.274, 6.732, 22.708], [0.467, 3.626, 19.538], [2.617, 8.482, 23.194], [2.611, 1.481, 23.195], [2.416, 7.33, 14.939], [7.034, 4.505, 17.164], [1.501, 6.733, 22.9], [0.89, 9.973, 15.914], [0.025, 3.23, 24.294], [7.886, 10.336, 19.114], [7.866, 8.481, 23.196], [1.181, 8.479, 24.717], [5.312, 1.496, 20.934], [8.211, 2.924, 16.783], [5.988, 3.856, 13.423], [2.046, 4.703, 17.118], [3.127, 6.04, 13.585], [0.073, 6.558, 16.642], [9.785, 3.853, 16.825], [7.413, 6.235, 15.186], [1.996, 8.162, 17.584], [6.113, 4.724, 15.189], [6.02, 10.36, 16.075], [8.166, 7.879, 15.689], [3.564, 4.362, 17.686], [0.715, 6.595, 19.544], [1.078, 7.974, 15.959], [0.162, 0.426, 17.104], [7.531, 3.161, 15.128], [0.3, 2.048, 12.454], [5.351, 10.427, 18.985], [2.527, 10.396, 19.357], [4.664, 0.064, 14.803], [1.673, 6.774, 12.478], [3.188, 3.053, 18.894], [5.66, 8.901, 17.069], [2.594, 4.416, 13.82], [6.18, 6.728, 19.13], [4.817, 5.951, 14.732], [8.893, 5.803, 18.87], [5.298, 8.53, 20.617]]}, "structure_after_r2SCAN": {"cell_angstrom": [10.5, 10.5, 30.0], "elements": "Si O Si O O O O O O Si O O Si O O O Si O O O Si O O O Si O O O O O Si O Si Si Si Si Si Si O O O O O Si Si O O O Si O O Si O Si Si O O Si O Si O O O O Si O O O O O Si O O Hf O O O O O O O O Hf Hf O Hf O O Hf O O O O O O O O O Hf Hf Hf Hf Hf Hf Hf O Hf O O O O O Hf Hf Hf Hf O O O Hf O O O Hf O O O Hf O O O O O Hf Hf O O O O Hf O Hf O O Ta O O Ta O O O O Ta Ta Ta V O Ta V O O O O O O O O O O O O O", "tags": "0010100110000100011111110000010100001110001101101101011001100100011011102112212211121121212121122212121112211112112122112222112222121221121212211111111111111111111111111111", "positions_angstrom": [[4.132, 8.754, 5.98], [2.688, 8.373, 5.278], [10.119, 9.402, 11.697], [7.721, 10.191, 6.341], [8.869, 8.502, 12.28], [3.812, 10.216, 6.588], [1.936, 1.716, 6.099], [4.106, 2.673, 10.264], [0.777, 9.989, 12.688], [5.612, 3.394, 6.692], [0.353, 2.418, 8.188], [10.269, 0.332, 6.694], [8.254, 7.881, 8.516], [9.344, 2.807, 10.382], [8.756, 3.938, 7.951], [3.432, 5.638, 8.398], [9.342, 2.672, 8.782], [2.166, 0.949, 10.84], [4.014, 9.32, 12.288], [6.51, 2.776, 10.865], [4.31, 8.91, 10.722], [5.563, 5.126, 10.296], [8.106, 1.886, 12.597], [1.404, 6.112, 9.888], [0.407, 1.832, 6.65], [3.043, 1.366, 8.368], [9.001, 9.326, 8.498], [4.945, 4.82, 6.269], [0.233, 7.231, 5.6], [0.405, 8.327, 10.77], [9.237, 6.753, 6.038], [3.198, 8.015, 9.958], [8.638, 3.799, 6.324], [2.546, 6.866, 9.023], [3.883, 5.871, 6.843], [1.753, 7.31, 6.126], [0.754, 6.775, 11.207], [6.531, 2.274, 12.411], [4.438, 10.386, 10.017], [9.83, 2.774, 5.823], [2.514, 5.866, 5.948], [5.71, 3.415, 8.296], [2.839, 0.967, 13.335], [1.542, 0.911, 12.347], [7.04, 8.724, 6.122], [4.557, 6.178, 12.437], [9.454, 7.078, 14.94], [8.46, 1.379, 8.304], [5.444, 3.542, 9.898], [9.474, 0.234, 11.021], [4.424, 7.41, 6.868], [8.495, 7.084, 11.532], [5.634, 8.903, 5.318], [5.716, 6.361, 11.354], [9.415, 1.761, 11.626], [9.16, 6.843, 7.661], [8.917, 5.226, 5.61], [3.459, 1.223, 9.898], [8.091, 7.329, 9.987], [3.354, 1.25, 6.8], [6.888, 8.104, 7.644], [9.803, 6.129, 11.606], [7.098, 3.296, 6.027], [4.581, 2.198, 6.288], [8.854, 0.055, 7.454], [0.908, 0.523, 17.562], [5.497, 1.02, 12.699], [1.863, 7.658, 7.745], [7.167, 6.38, 12.141], [5.571, 7.879, 10.729], [4.229, 0.142, 13.203], [8.114, 7.74, 5.376], [8.997, 0.351, 24.738], [6.331, 0.374, 19.473], [7.923, 1.854, 18.98], [6.188, 0.349, 24.788], [8.998, 3.854, 24.736], [2.603, 7.179, 20.985], [1.258, 2.1, 22.976], [3.754, 7.35, 24.739], [4.311, 2.992, 16.503], [7.818, 7.19, 17.453], [1.236, 7.443, 19.5], [-0.208, 9.098, 24.365], [7.763, 0.368, 21.124], [6.707, 3.883, 19.301], [3.748, 0.356, 24.734], [5.367, 3.946, 20.986], [7.626, 0.351, 23.265], [8.862, 0.121, 16.758], [3.79, 5.599, 22.779], [2.567, 0.59, 21.171], [9.004, 7.352, 24.739], [6.349, 0.334, 17.246], [7.077, 8.703, 15.027], [3.746, 3.854, 24.74], [6.187, 3.849, 24.789], [3.783, 2.107, 22.779], [9.086, 1.956, 20.667], [5.042, 5.6, 24.365], [6.208, 7.655, 18.86], [2.377, 3.852, 23.263], [1.37, 0.723, 19.545], [9.201, 5.718, 20.668], [4.156, 5.507, 20.629], [6.508, 2.101, 22.976], [-0.205, 5.6, 24.36], [5.452, 2.216, 19.235], [-0.352, 8.866, 18.685], [-0.248, 0.229, 20.668], [2.791, 3.89, 21.181], [9.034, 2.099, 22.782], [-0.153, 4.068, 18.063], [4.044, 2.287, 20.744], [7.625, 3.851, 23.265], [3.846, 9.171, 20.643], [9.037, 9.099, 22.781], [0.939, 3.851, 24.786], [3.562, 4.661, 18.757], [9.0, 9.062, 20.591], [0.938, 0.35, 24.792], [6.195, 7.352, 24.79], [6.512, 9.1, 22.973], [5.038, 2.101, 24.363], [8.088, 3.798, 21.12], [7.837, 7.208, 20.952], [6.513, 5.602, 22.978], [5.045, 9.099, 24.363], [1.262, 9.101, 22.977], [3.788, 9.097, 22.782], [-0.21, 7.536, 20.906], [9.038, 5.602, 22.779], [0.154, 2.535, 19.584], [2.381, 7.352, 23.265], [2.374, 0.351, 23.266], [1.989, 6.134, 15.002], [6.728, 3.519, 17.228], [1.264, 5.602, 22.971], [0.445, 8.893, 15.935], [-0.212, 2.099, 24.365], [7.521, 9.163, 19.247], [7.63, 7.351, 23.266], [0.945, 7.349, 24.788], [5.04, 0.375, 21.01], [7.811, 1.903, 16.833], [6.008, 3.457, 13.413], [1.682, 3.603, 17.175], [3.056, 5.519, 13.396], [-0.281, 5.524, 16.763], [9.402, 2.826, 16.778], [7.031, 5.333, 15.28], [1.698, 7.149, 17.595], [5.783, 3.861, 15.274], [5.736, 9.527, 16.025], [7.791, 6.996, 15.646], [3.208, 3.328, 17.763], [0.429, 5.493, 19.569], [0.713, 6.889, 16.014], [-0.203, -0.678, 17.187], [6.87, 1.988, 15.25], [0.314, 1.986, 12.447], [4.987, 9.379, 18.992], [2.198, 9.298, 19.456], [4.528, -0.386, 14.744], [1.784, 6.651, 12.422], [2.908, 1.994, 18.97], [5.319, 8.003, 16.929], [2.647, 3.908, 12.904], [5.869, 5.665, 19.121], [4.399, 4.994, 14.889], [8.578, 4.754, 18.954], [5.024, 7.459, 20.589]]}, "run_times": ["melt and quench of 2 cells with the learned potential PET-MAD, 64 runs (172 atoms): 2,149 to 5,078 s each on 4 vCPUs (AMD EPYC, Intel Xeon).", "r²SCAN relaxation, 128 runs (172 atoms): 144 to 738 s each on 16 vCPUs (AMD EPYC, Intel Xeon).", "HSE06 single point, 4 runs (172 atoms): 580 to 1,245 s each on 16 vCPUs (AMD EPYC, Intel Xeon)."]}